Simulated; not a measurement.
{"film": "amorphous In–Ga–Zn oxide (In:Ga:Zn = 2:3:1)", "defect": "one F in place of an O", "series": "F atoms in place of O in amorphous In–Ga–Zn oxide (In:Ga:Zn = 2:3:1), from site to site", "method": "Plane-wave PAW DFT in our DFT code, at the one k-point (¼, ¼, ¼) and at the film's own fixed lattice. r²SCAN found the structures, with the middle of a smooth cutoff at 330 eV in the searches and then at 540 eV. HSE06, DD-PBE0 and HISS are single points at those structures, at 510 eV. DD-PBE0 has 1/ε∞ = 0.282 of exact exchange, by the film's calculated ε∞, and HISS is a double range-separated hybrid. An even number of electrons was relaxed without spin, and then tested for a lower magnetic state in r²SCAN, but not in the hybrids. \"HSE06, relaxed\" is no single point, but has each structure converged again in HSE06. At each charge DFT relaxed starting structures about the site. Where a first round of those gave a form of the wanted sort, with an even number of electrons, a learned potential proposed more. The lowest form of that sort was taken, which needn't be the lowest in the cell. Where hops were searched, it then settled, step by step, into any lower minimum that it reaches with its charge kept, either over less than 0.2 eV or, if that minimum is no hop away, by a way no higher than its lowest hop. The film wasn't annealed about it. At +1 it's the ion F⁻ at the chosen O's site, or within 2.5 Å of it. At −1, r²SCAN searched for a form that traps two further electrons on metals, of which one lies within 4.2 Å of that site or of the ion. Where there is none, or the level (+1/−1) lies over the conduction edge, it's a shallow donor as far as this search shows, and any such trap is at most metastable. Its starts had the ion at or beside its site, so that form and level are for an ion that has had no time to diffuse away. Parting into a neutral vacancy and a distant ion is often lower, and is estimated apart, where both were calculated. That adds the vacancy's formation energy to that of the added ion that is its cell's lowest in r²SCAN, with no interaction or barrier. Charge 0 wasn't searched, since all three traps of one electron that we tested gave it to the band in a larger cell. A formation energy has the Fermi level at the same method's conduction edge, counts F from ½F₂ and O from ½O₂ at rest, and has Kumagai and Oba's correction for a charge's images. A level (q/q′) is the Fermi level at which those charges' lowest forms tie. Unless they say otherwise, levels are counted from the same method's conduction edge in the perfect cell, with its atoms at rest, so a positive one is in the band. The valence edge is that cell's highest filled level, and a level under it means that the holes would rather be in the band. Two charges' forms may lie at different places, and what is calculated from both then includes the energy of that move. The edges are from a 2×2×2 mesh through Γ. Electrons that spread over more than a quarter of the atoms are the band's, and give no value. Atoms' charges and spins, lengths and harmonic wavenumbers are r²SCAN's, the last with all but the defect's own atoms held. A free energy adds the ideal gases, those atoms' modes and an O₂'s spin states, less the chosen O's three modes for each O of the film that those atoms include or replace, and no other change in the film's vibrations or edges. To see whether the glass itself had relaxed, each of r²SCAN's forms was undone and relaxed, which can miss a gain. A form one hop away wasn't, and may include one. It's the end of a hop that was recorded, and others may end lower. In, Ga and Zn count as bonded to O, F or N within 2.65, 2.35 and 2.5 Å, and to Cl within 0.35 more. Two anions are bonded within 2.1 Å, or 2.3 with Cl. A metal's count of O leaves out an added O₂. Its bond to O is broken or made if it passes that length by 0.15 Å on both sides. Coordinates are in Å from the middle of the defect's anions, or from the O that has most of a lone hole, as are a form's distances to the chosen site and to other forms. The film's change leaves out any atom that is added or taken out, with its bonds.", "film's_making": "The film is modelled by 8 cubic, periodic and stoichiometric cells of 174 atoms, with no surface and no hydrogen of their own. A learned potential cooled each from a melt, at 10 K/ps from 1,900 to 700 K, at no pressure. r²SCAN relaxed the cells to zero pressure, though a cube keeps a shear stress of about 1 GPa, and aged them: it put a vacancy (neutral, and +2) or a proton at each O, or a hydride beside each metal atom, relaxed, undid that and relaxed again, and kept any form that was over 0.04 eV lower with no O–O or metal–metal bond. A wider search can still find lower ones. A sputtered or ALD film isn't made so, and its structure may differ.", "known_errors": "At 30 sites of ten such defects in three compositions, r²SCAN's search was repeated with up to twice the starts and other random shakes. Of their 55 forms, 51 kept their energy within 0.05 eV. The other four differed by 0.3 to 0.5 eV (20 to 35% of r²SCAN's mean gap), two each way, so a search can miss a lower form. The two that fell were among the five traps beside F or Cl, so the level (+1/−1) may well be too high, there by 0.15 eV. In cells four times as large, relaxed again in r²SCAN at the lower cutoff and with no new search, 55 formation energies moved by 0.13 eV, and 39 levels by 0.12 (root mean squares; both about 9% of that gap). Those of charged added O, of two holes and of two trapped electrons moved by up to 0.5. At the same structures, 16 r²SCAN levels differed in VASP by 0.04 eV, and 47 formation energies by 0.08 (root mean squares; 3 and 6% of that gap). From each method's conduction edge, 27 two-electron levels of added O, and of N, F or Cl in an O's place, lay on average 0.60 eV higher in r²SCAN than in the RPA with G₀W₀'s edge, and 0.42 higher in HSE06 (20 and 14% of G₀W₀'s gap). DD-PBE0's and HISS's differed from the RPA's by 2 and 4% of it (root mean squares).", "lab_check": "No energy or level of this defect in an amorphous film was compared with a measurement, so those and their trends with composition are unchecked. In crystals, the enthalpies of making ZnF₂ and GaF₃ from their metals' oxides and F₂, with O₂ given off, were compared with measured ones, at 298 K and with r²SCAN's harmonic modes. HSE06's were 2.5% off (0.05 eV for each F; a root mean square), within our bar of 0.2 eV, r²SCAN's and DD-PBE0's 3%, and HISS's 6%. In crystalline In₂O₃ and ZnO, r²SCAN's search found no form that traps further electrons. That agrees with measured films of In₂O₃ and (Mg,Zn)O, in which F is a shallow donor, though most of their F gives no carrier. HSE06's gap of amorphous InGaZnO₄ is 21% under measured ones, and DD-PBE0's and HISS's are 8 to 9% over.", "cell": {"atoms": "In24 Ga36 Zn12 O102", "side_Å": 13.04, "film's_density_g/cm³": 5.81}, "site": "cell 4, site 146 (In2Ga2), an O that was chosen at random, apart from its cell's others", "that_O_in_the_perfect_film": {"its_metals_(and_how_many_O_each_has)": "Ga at 1.86 Å (4 O), Ga at 2.06 Å (6 O), In at 2.20 Å (5 O), In at 2.23 Å (5 O)", "Bader_charge_e": -1.3, "electron's_potential_energy_over_the_mean_at_O_eV": -0.7, "atoms_within_3.5_Å_of_it_xyz": "O 0.00 0.00 0.00; Ga 1.64 0.04 -0.88; Ga -1.83 0.57 -0.76; In -0.72 -1.93 0.76; In -0.01 1.46 1.68; O 2.58 -0.14 0.69; O -2.04 1.27 1.20; O -2.46 -1.25 -0.31; O -1.33 -0.28 -2.47; O -1.25 2.31 -1.32; O 2.00 -1.55 -1.79; O 0.41 0.06 3.20; O 2.37 1.67 -1.40; O 0.97 -2.84 1.57; O 0.94 3.15 1.01; O -1.93 -1.52 2.41"}, "cell's_gap_eV": {"r²SCAN": 1.7, "HSE06": 2.83, "DD-PBE0": 3.84, "HISS": 3.78, "HSE06, relaxed": 2.9}, "calculated_static_permittivity_in_the_correction": 12.9, "charges": [{"charge": "+1", "starting_structures": "24", "it_is": "a fluoride ion", "its_anions": [{"atom": "F", "its_metals_(and_how_many_O_each_has)": "Ga at 2.18 Å (5 O), Ga at 2.25 Å (4 O), In at 2.29 Å (4 O), In at 2.35 Å (5 O)", "Bader_charge_e": -0.8}], "from_the_chosen_site_Å": 0.23, "film's_change": {"furthest_move": "Ga by 1.03 Å", "move_over_0.5_Å": "2 Ga, 1 O and 1 In", "bonds_broken": "1 Ga–O", "bonds_made": "1 In–O and 2 Ga–O"}, "atoms_within_3.5_Å_xyz": "F 0.00 0.00 0.00; Ga -1.98 0.68 -0.62; Ga 2.06 0.15 -0.89; In -0.82 -1.91 0.96; In 0.15 1.52 1.79; O 2.25 0.26 0.98; O -1.91 1.32 1.31; O -2.45 -1.16 -0.12; O -1.51 -0.17 -2.34; O 1.80 -1.54 -1.61; O -1.35 2.37 -1.23; O 2.23 1.93 -1.27; O 0.91 -2.69 1.74; O 0.38 0.14 3.33; Zn 2.36 -1.38 2.00", "its_own_atoms'_wavenumbers_cm⁻¹": [343, 252, 223], "formation_energy_eV": {"r²SCAN": -0.29, "HSE06": -0.02, "DD-PBE0": 0.42, "HISS": 0.5, "HSE06, relaxed": 0.03}, "of_which_the_images'_correction_in_r²SCAN_eV": 0.12, "to_add_for_a_free_energy_eV": {"against": "1 bar of F₂ and 0.2 bar of O₂", "100 °C": -0.08}}, {"charge": "−1", "starting_structures": "49, of which 31 shared their charge with a band, or had no bond to hold it and 1 trapped their charge on other atoms", "it_is": "a fluoride ion, with two electrons trapped near it", "its_anions": [{"atom": "F", "its_metals_(and_how_many_O_each_has)": "Ga at 1.89 Å (3 O), In at 2.30 Å (4 O), Ga at 2.35 Å (5 O)", "Bader_charge_e": -0.79}], "trapped_electrons": {"of_the_highest_filled_level": "In with 4 O has 18% (and gains 0.55 e), In with 4 O has 18% (and gains 0.54 e)", "closest_of_those_metals": "In–In at 2.71 Å, against 4.74 in the perfect film"}, "from_the_chosen_site_Å": 0.27, "film's_change": {"furthest_move": "In by 2.15 Å", "move_over_0.5_Å": "1 In, 1 Zn and 1 O", "bonds_broken": "3 In–O, 1 Ga–O and 1 Zn–O", "bonds_made": "2 In–O and 1 Zn–O"}, "atoms_within_3.5_Å_xyz": "F 0.00 0.00 0.00; Ga 1.75 0.16 -0.70; In -0.89 -1.88 0.98; Ga -2.16 0.64 -0.66; O 2.56 -0.03 0.91; O -1.52 -0.23 -2.29; O -2.56 -1.18 -0.11; O -2.10 1.54 1.10; O 1.94 -1.46 -1.55; O -1.44 2.32 -1.32; O 2.38 1.86 -1.06; In -0.67 3.12 0.47; Zn 1.90 -0.93 2.45; O 0.84 -2.54 1.87", "its_own_atoms'_wavenumbers_cm⁻¹": [434, 225, 203], "trapped_electrons'_Kohn–Sham_level_from_the_conduction_edge_eV": {"r²SCAN": -0.3, "HSE06": -0.92, "DD-PBE0": -1.81, "HISS": -1.46, "HSE06, relaxed": -1.08}, "formation_energy_eV": {"r²SCAN": 1.33, "HSE06": 0.92, "DD-PBE0": 0.46, "HISS": 0.46, "HSE06, relaxed": 0.86}, "of_which_the_images'_correction_in_r²SCAN_eV": 0.07, "to_add_for_a_free_energy_eV": {"against": "1 bar of F₂ and 0.2 bar of O₂", "100 °C": -0.07}}], "between_the_charges'_forms_in_r²SCAN_Å": {"+1 and −1": 0.1}, "levels_from_the_conduction_edge_eV": {"(+1/−1)": {"r²SCAN": 0.81, "HSE06": 0.47, "DD-PBE0": 0.02, "HISS": -0.02, "HSE06, relaxed": 0.42}}, "stablest_of_these_charges_at_the_conduction_edge,_before_any_hop": {"r²SCAN": "+1", "HSE06": "+1", "DD-PBE0": "+1", "HISS": "−1", "HSE06, relaxed": "+1"}, "those_methods_agree_on_it": false, "formation_energy_of_this_site's_bare_vacancy,_before_any_settling_elsewhere,_by_charge_eV": {"+2": {"r²SCAN": 4.13, "HSE06": 4.57, "DD-PBE0": 5.55, "HISS": 6.03, "HSE06, relaxed": 4.66}, "0": {"r²SCAN": 4.32, "HSE06": 4.14, "DD-PBE0": 4.23, "HISS": 4.68, "HSE06, relaxed": 4.14}}, "energy_of_filling_it_from_½F₂,_with_electrons_at_the_conduction_edge_eV": {"from charge 0 to +1": {"r²SCAN": -4.62, "HSE06": -4.16, "DD-PBE0": -3.81, "HISS": -4.18, "HSE06, relaxed": -4.12}, "from charge +2 to +1": {"r²SCAN": -4.43, "HSE06": -4.59, "DD-PBE0": -5.13, "HISS": -5.54, "HSE06, relaxed": -4.63}}, "if_it_parts_into_that_vacancy_and_a_distant_ion": {"added_ions_compared_in_this_cell": 2, "formation_energy_of_the_lowest_at_−1_eV": {"r²SCAN": -3.69, "HSE06": -3.56, "DD-PBE0": -4.03, "HISS": -4.16, "HSE06, relaxed": -3.6}, "its_sum_with_the_neutral_vacancy's_eV": {"r²SCAN": 0.63, "HSE06": 0.58, "DD-PBE0": 0.2, "HISS": 0.52, "HSE06, relaxed": 0.55}, "that_sum_over_the_searched_form_at_−1_eV": {"r²SCAN": -0.69, "HSE06": -0.34, "DD-PBE0": -0.26, "HISS": 0.06, "HSE06, relaxed": -0.31}, "level_(+1/−1)_with_that_sum,_from_the_conduction_edge_eV": {"r²SCAN": 0.46, "HSE06": 0.3, "DD-PBE0": -0.11, "HISS": 0.01, "HSE06, relaxed": 0.26}}, "notes": ["At charge +1, this is the form into which it settled while its hops were searched, 0.16 eV under the first search's lowest in r²SCAN. ", "At charge −1, in r²SCAN, the highest filled level lies within 0.55 eV of the conduction edge, so in a larger cell the band may take its electrons.", "At charge −1, the film doesn't go back once the defect is undone, but in r²SCAN stays 0.28 eV over where it began.", "In r²SCAN, HSE06, DD-PBE0 and relaxed HSE06 it's a shallow donor here, unless the ion can leave its site behind, and this form at −1 is at most metastable."], "note_on_the_runs": "A run of rough relaxations has up to four, with the time of all and the steps of the longest.", "run_times": ["rough r²SCAN relaxations of a search, in our DFT code, 37 runs (174 atoms): 80 to 2,282 s each on 4 vCPUs (AMD EPYC, AMD EPYC 9755, Intel Xeon).", "relaxations with a learned potential, and not DFT (174 atoms): 6 s on one shared H100.", "r²SCAN relaxation and single point, in our DFT code, 4 runs (174 atoms): 174 to 499 s each on 8 vCPUs (AMD EPYC, AMD EPYC 9755, Intel Xeon).", "single points in HSE06, DD-PBE0, HISS, with the search for lower states, in our DFT code, 3 runs (174 atoms): 43 to 45 s each on one H100.", "HSE06 relaxation and single point, in our DFT code, 3 runs (174 atoms): 25 to 34 s each on one H100.", "r²SCAN force constants by finite differences, in our DFT code, 4 runs (174 atoms): 247 to 608 s each on 8 vCPUs (AMD EPYC 9755, Intel Xeon).", "the molecule F₂ in each method, with its modes, in our DFT code (2 atoms): 118 s on 8 vCPUs (AMD EPYC).", "the molecule O₂ in each method, in our DFT code (2 atoms): 42 s on one H200.", "rough r²SCAN relaxations of a search, in our DFT code (174 atoms): 9 s on one H200.", "r²SCAN relaxation and single point, in our DFT code (174 atoms): 19 s on one H200.", "single points in HSE06, DD-PBE0, HISS, with the search for lower states, in our DFT code (174 atoms): 41 s on one H200.", "HSE06 relaxation and single point, in our DFT code (174 atoms): 30 s on one H200.", "single points in r²SCAN, HSE06, DD-PBE0, HISS, with the search for lower states, in our DFT code (174 atoms): 136 s on one H200.", "single points in HSE06, with the search for lower states, in our DFT code (174 atoms): 39 s on one H200."]}